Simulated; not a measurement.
{"material": "GeS on SnSb₂Te₄", "family": "stacked monolayers of unlike semiconductors", "design": {"first": "SnSb2Te4", "second": "GeS"}, "what": "The band offsets of one monolayer on another. The barrier for an electron is the second sheet's conduction edge less the first's, and for a hole the first's valence edge less the second's. Where a sheet's two faces are of different elements, the one named last faces the other sheet. A polar sheet's free structure may be given either way up. No sheet's stability was tested. Structures are Cartesian, in Å.", "method": "The programs are VASP 6.6.1 (our patched build r9) and our DFT code, both without spin polarisation. Each free sheet is relaxed in r²SCAN+rVV10 in VASP, within its structure type, after a rough relaxation in PBEsol. Its band edges against the vacuum are from HSE06 in VASP, plus a shift by spin–orbit coupling. Its r²SCAN edges, which are given for comparison, are also VASP's, without the coupling. For SnSb₂Te₄, the spin–orbit shift is from r²SCAN in VASP. For GeS, the spin–orbit shift is from r²SCAN in VASP. A slightly strained common cell gives the spacing, the binding and the dipole that joining makes, which is added to the offsets. The stack is relaxed in r²SCAN+rVV10 in VASP, with no dipole correction, and then in our DFT code, with a dipole correction, to forces of 0.03 eV/Å. Its binding and dipole are from single points in r²SCAN+rVV10 in our DFT code, with a dipole correction and without spin–orbit coupling. The common cell stands for a twisted or incommensurate stack, on which the spacing and binding depend. The sheets' mixing of states and screening of each other are left out, as are excitons, and an alloy is one ordered cell. The check against measurements used only VASP, with spin–orbit shifts from r²SCAN, so the steps in our DFT code are untested against measurement.", "check_against_measurements": {"summary": "No barrier for electrons was scored against a measurement in this family. Five between dichalcogenides of Mo, W or Pt were missed by 0.07 eV on average (Baranowski 2017, Li 2021, Catanzaro 2023, Zhao 2024, Zhang 2025). The one that was found for another sheet, from MoS₂ into BN, is converted from two measurements for holes that disagree (Xing 2020, Huberich 2026), and the calculation is 1.3 eV under their mean. The barrier for holes failed its check, mostly through doubtful measurements that it missed by up to 2.8 eV, as from WSe₂ into SnS₂ (Zribi 2019). It was 0.4 to 0.5 eV too small into BN from three dichalcogenides (Ulstrup 2019, Sushko 2020, Magorrian 2022), and 0.4 too large from MoSe₂ into PbI₂ (Xiao 2020). From WS₂ into GaS it is 0.97 eV, against 0.58 for stoichiometric GaS and 0.92 for a sulphur-poor film (Lu 2021). The least change below is a guess from those misses. No binding energy was checked.", "properties": {"barrier for electrons": {"bar": "unchecked", "least_change_taken_as_resolved": "0.6 eV"}}, "failed": {"barrier for holes": "an error in a change of 1.12 eV, against a bar of 0.35 and 1.07 for predicting no change, mostly through three doubtful measurements among nine"}}, "caution": "Some of these results are doubtful; see the notes after them.", "first": {"name": "SnSb2Te4", "formula": "SnSb2Te4", "structure_type": "seven planes, like GeBi₂Te₄", "edges_against_the_facing_vacuum_eV": {"r2SCAN": {"valence": -5.018, "conduction": -4.162}, "HSE06": {"valence": -5.117, "conduction": -4.16}, "HSE06_with_spin_orbit_shift": {"valence": -5.003, "conduction": -4.419}}, "edges_in_this_cell's_zone": ["0.12 Å⁻¹ from Γ", "Γ"], "gap_eV": 0.585, "least_direct_gap_eV": 0.7, "vacuum_rise_from_far_to_facing_side_eV": 0.0, "before_relaxing": {"symbols": ["Sn", "Te", "Te", "Sb", "Sb", "Te", "Te"], "cell": [[4.36111, 0.0, 0.0], [-2.180555, 3.776832, 0.0], [0.0, 0.0, 25.060336]], "positions": [[0.0, 0.0, 12.530168], [0.0, 2.517888, 10.63714], [2.180555, 1.258944, 14.423196], [2.180555, 1.258944, 8.655442], [-0.0, 2.517888, 16.404894], [0.0, 0.0, 7.0], [0.0, 0.0, 18.060336]]}, "relaxed": {"symbols": ["Sn", "Te", "Te", "Sb", "Sb", "Te", "Te"], "cell": [[4.321106, 0.0, 0.0], [-2.160553, 3.742188, 0.0], [0.0, 0.0, 25.060537]], "positions": [[0.0, 0.0, 12.530268], [-0.0, 2.494792, 10.636823], [2.160553, 1.247396, 14.423714], [2.160553, 1.247396, 8.658553], [-0.0, 2.494792, 16.401983], [0.0, 0.0, 7.0], [0.0, 0.0, 18.060537]]}}, "second": {"name": "GeS", "formula": "GeS", "structure_type": "puckered, like black phosphorus", "edges_against_the_facing_vacuum_eV": {"r2SCAN": {"valence": -5.31, "conduction": -3.317}, "HSE06": {"valence": -5.547, "conduction": -3.118}, "HSE06_with_spin_orbit_shift": {"valence": -5.545, "conduction": -3.165}}, "edges_in_this_cell's_zone": ["Γ", "0.68 Å⁻¹ from Γ"], "gap_eV": 2.38, "least_direct_gap_eV": 2.438, "vacuum_rise_from_far_to_facing_side_eV": 0.0, "before_relaxing": {"symbols": ["Ge", "S", "Ge", "S"], "cell": [[3.7125, 0.0, 0.0], [0.0, 4.095, 0.0], [0.0, 0.0, 16.385]], "positions": [[0.0, 0.1638, 9.385], [1.85625, 1.8837, 9.385], [1.85625, 2.2113, 7.0], [0.0, -0.1638, 7.0]]}, "relaxed": {"symbols": ["Ge", "S", "Ge", "S"], "cell": [[3.533215, 0.0, 0.0], [0.0, 4.599905, 0.0], [0.0, 0.0, 16.607049]], "positions": [[3.533215, 0.345989, 9.607049], [1.766607, 1.953964, 9.303468], [1.766607, 2.645942, 7.0], [-0.0, 4.253916, 7.303581]]}}, "alignment": "type I, with both carriers lowest in SnSb₂Te₄", "barriers_from_first_into_second_eV": {"electron": 1.299, "hole": 0.497}, "stack": {"principal_strains": [[0.0074, -0.0047], [0.0048, -0.0072]], "spacing_A": 3.266, "rigid_binding_meV_per_A2": 17.66, "rise_of_second_sheet_by_the_dipole_eV": 0.045, "before_relaxing": {"symbols": ["Sn", "Te", "Te", "Sb", "Sb", "Te", "Te", "Sn", "Te", "Te", "Sb", "Sb", "Te", "Te", "Sn", "Te", "Te", "Sb", "Sb", "Te", "Te", "Sn", "Te", "Te", "Sb", "Sb", "Te", "Te", "Sn", "Te", "Te", "Sb", "Sb", "Te", "Te", "Sn", "Te", "Te", "Sb", "Sb", "Te", "Te", "Sn", "Te", "Te", "Sb", "Sb", "Te", "Te", "Sn", "Te", "Te", "Sb", "Sb", "Te", "Te", "Sn", "Te", "Te", "Sb", "Sb", "Te", "Te", "Sn", "Te", "Te", "Sb", "Sb", "Te", "Te", "Ge", "S", "Ge", "S", "Ge", "S", "Ge", "S", "Ge", "S", "Ge", "S", "Ge", "S", "Ge", "S", "Ge", "S", "Ge", "S", "Ge", "S", "Ge", "S", "Ge", "S", "Ge", "S", "Ge", "S", "Ge", "S", "Ge", "S", "Ge", "S", "Ge", "S", "Ge", "S"], "cell": [[11.516828, 0.0, 0.0], [-4.930458, 14.077314, 0.0], [0.0, 0.0, 31.519586]], "positions": [[8.227371, 2.815463, 12.530268], [6.5814, 0.938488, 10.636823], [5.759657, 3.284707, 14.423714], [5.759657, 3.284707, 8.658553], [6.5814, 0.938488, 16.401983], [8.227371, 2.815463, 7.0], [8.227371, 2.815463, 18.060537], [5.762142, 9.85412, 12.530268], [4.116171, 7.977144, 10.636823], [3.294428, 10.323363, 14.423714], [3.294428, 10.323363, 8.658553], [4.116171, 7.977144, 16.401983], [5.762142, 9.85412, 7.0], [5.762142, 9.85412, 18.060537], [4.937914, 5.630925, 12.530268], [3.291942, 3.75395, 10.636823], [2.470199, 6.100169, 14.423714], [2.470199, 6.100169, 8.658553], [3.291942, 3.75395, 16.401983], [4.937914, 5.630925, 7.0], [4.937914, 5.630925, 18.060537], [4.113685, 1.407731, 12.530268], [-2.462744, 13.60807, 10.636823], [1.645971, 1.876975, 14.423714], [1.645971, 1.876975, 8.658553], [-2.462744, 13.60807, 16.401983], [4.113685, 1.407731, 7.0], [4.113685, 1.407731, 18.060537], [2.472685, 12.669582, 12.530268], [0.826713, 10.792607, 10.636823], [0.00497, 13.138826, 14.423714], [0.00497, 13.138826, 8.658553], [0.826713, 10.792607, 16.401983], [2.472685, 12.669582, 7.0], [2.472685, 12.669582, 18.060537], [1.648456, 8.446388, 12.530268], [0.002485, 6.569413, 10.636823], [-0.819258, 8.915632, 14.423714], [-0.819258, 8.915632, 8.658553], [0.002485, 6.569413, 16.401983], [1.648456, 8.446388, 7.0], [1.648456, 8.446388, 18.060537], [0.824228, 4.223194, 12.530268], [-0.821743, 2.346219, 10.636823], [-1.643486, 4.692438, 14.423714], [-1.643486, 4.692438, 8.658553], [-0.821743, 2.346219, 16.401983], [0.824228, 4.223194, 7.0], [0.824228, 4.223194, 18.060537], [0.0, 0.0, 12.530268], [4.940399, 12.200339, 10.636823], [9.049114, 0.469244, 14.423714], [9.049114, 0.469244, 8.658553], [4.940399, 12.200339, 16.401983], [0.0, 0.0, 7.0], [0.0, 0.0, 18.060537], [-1.641001, 11.261851, 12.530268], [-3.286972, 9.384876, 10.636823], [-4.108715, 11.731095, 14.423714], [-4.108715, 11.731095, 8.658553], [-3.286972, 9.384876, 16.401983], [-1.641001, 11.261851, 7.0], [-1.641001, 11.261851, 18.060537], [-2.465229, 7.038657, 12.530268], [7.405628, 5.161682, 10.636823], [6.583885, 7.507901, 14.423714], [6.583885, 7.507901, 8.658553], [7.405628, 5.161682, 16.401983], [-2.465229, 7.038657, 7.0], [-2.465229, 7.038657, 18.060537], [-0.072577, 8.828158, 21.912537], [0.124191, 11.220082, 22.216118], [0.668855, 11.643621, 24.519586], [0.865624, 14.035544, 24.216005], [2.065197, 6.012695, 21.912537], [2.261966, 8.40462, 22.216118], [2.80663, 8.828158, 24.519586], [3.003398, 11.220082, 24.216005], [5.685837, 8.828158, 21.912537], [5.882605, 11.220082, 22.216118], [6.427269, 11.643621, 24.519586], [6.624038, 14.035544, 24.216005], [4.202972, 3.197232, 21.912537], [4.39974, 5.589157, 22.216118], [4.944404, 6.012696, 24.519586], [5.141173, 8.404619, 24.216005], [7.823611, 6.012695, 21.912537], [8.02038, 8.40462, 22.216118], [8.565044, 8.828158, 24.519586], [-2.755016, 11.220082, 24.216005], [-2.210352, 11.64362, 21.912537], [-2.013583, 14.035545, 22.216118], [3.461539, 0.38177, 24.519586], [3.658308, 2.773693, 24.216005], [6.340746, 0.381769, 21.912537], [6.537515, 2.773694, 22.216118], [7.082179, 3.197233, 24.519586], [7.278947, 5.589156, 24.216005], [9.961386, 3.197232, 21.912537], [-1.358674, 5.589157, 22.216118], [-0.81401, 6.012696, 24.519586], [-0.617241, 8.404619, 24.216005], [3.548062, 11.64362, 21.912537], [3.744831, 14.035545, 22.216118], [9.219953, 0.38177, 24.519586], [9.416721, 2.773693, 24.216005], [0.582332, 0.381769, 21.912537], [0.779101, 2.773694, 22.216118], [1.323765, 3.197233, 24.519586], [1.520533, 5.589156, 24.216005]]}, "relaxed": {"symbols": ["Sn", "Te", "Te", "Sb", "Sb", "Te", "Te", "Sn", "Te", "Te", "Sb", "Sb", "Te", "Te", "Sn", "Te", "Te", "Sb", "Sb", "Te", "Te", "Sn", "Te", "Te", "Sb", "Sb", "Te", "Te", "Sn", "Te", "Te", "Sb", "Sb", "Te", "Te", "Sn", "Te", "Te", "Sb", "Sb", "Te", "Te", "Sn", "Te", "Te", "Sb", "Sb", "Te", "Te", "Sn", "Te", "Te", "Sb", "Sb", "Te", "Te", "Sn", "Te", "Te", "Sb", "Sb", "Te", "Te", "Sn", "Te", "Te", "Sb", "Sb", "Te", "Te", "Ge", "S", "Ge", "S", "Ge", "S", "Ge", "S", "Ge", "S", "Ge", "S", "Ge", "S", "Ge", "S", "Ge", "S", "Ge", "S", "Ge", "S", "Ge", "S", "Ge", "S", "Ge", "S", "Ge", "S", "Ge", "S", "Ge", "S", "Ge", "S", "Ge", "S", "Ge", "S"], "cell": [[11.516828, 0.0, 0.0], [-4.930458, 14.077314, 0.0], [0.0, 0.0, 31.049612]], "positions": [[8.122234, 2.725437, 12.567736], [6.466806, 0.847705, 10.676655], [5.656307, 3.192133, 14.467736], [5.626361, 3.204417, 8.691186], [6.503456, 0.834282, 16.456204], [8.091528, 2.73504, 7.040839], [8.153265, 2.6865, 18.123031], [5.661034, 9.759464, 12.560868], [4.00594, 7.883625, 10.67052], [3.208267, 10.209031, 14.44125], [3.164182, 10.242759, 8.691355], [4.049569, 7.867997, 16.439652], [5.632303, 9.776192, 7.037436], [5.688734, 9.765876, 18.084866], [4.833453, 5.533917, 12.567408], [3.178645, 3.663961, 10.678859], [2.383893, 5.997043, 14.467435], [2.340774, 6.020826, 8.687013], [3.235371, 3.638704, 16.466731], [4.804128, 5.550992, 7.03703], [4.875399, 5.512967, 18.11482], [4.003608, 1.318189, 12.574969], [-2.576056, 13.517561, 10.675428], [1.555666, 1.773251, 14.472258], [1.512705, 1.793294, 8.691654], [-2.53759, 13.507587, 16.444126], [3.979229, 1.328235, 7.04158], [4.043572, 1.292464, 18.125203], [2.371586, 12.578028, 12.571516], [0.714815, 10.69611, 10.671021], [-0.092015, 13.034964, 14.459187], [-0.129616, 13.057508, 8.696982], [0.750928, 10.683871, 16.42352], [2.341164, 12.591926, 7.041999], [2.390937, 12.570081, 18.09655], [1.553497, 8.347593, 12.569085], [-0.11002, 6.472178, 10.67315], [-0.908379, 8.813446, 14.456783], [-0.948779, 8.838601, 8.690641], [-0.058389, 6.449025, 16.45351], [1.518463, 8.36797, 7.037016], [1.584737, 8.327796, 18.094345], [0.720459, 4.130065, 12.56908], [-0.936697, 2.256394, 10.681116], [-1.734383, 4.587658, 14.466331], [-1.774263, 4.61651, 8.689974], [-0.902728, 2.247322, 16.46561], [0.690601, 4.142078, 7.039494], [0.736543, 4.113095, 18.128037], [-0.104808, -0.086678, 12.574203], [4.829846, 12.107338, 10.676013], [8.947404, 0.376029, 14.452847], [8.910056, 0.390203, 8.693974], [4.859366, 12.106068, 16.418306], [-0.133638, -0.077897, 7.042565], [-0.091875, -0.134382, 18.100247], [-1.737544, 11.166101, 12.567647], [-3.39593, 9.28829, 10.669194], [-4.200228, 11.632178, 14.460596], [-4.241059, 11.651654, 8.693659], [-3.358185, 9.275954, 16.42154], [-1.77212, 11.183767, 7.039648], [-1.683489, 11.132531, 18.086567], [-2.564829, 6.94116, 12.562362], [7.291547, 5.071524, 10.673705], [6.503038, 7.401368, 14.466895], [6.456487, 7.429926, 8.688442], [7.339377, 5.049072, 16.453644], [-2.595901, 6.9568, 7.034995], [-2.530575, 6.93083, 18.099077], [0.101766, 8.989172, 21.337623], [0.284294, 11.383907, 21.597336], [0.822473, 11.817266, 23.910983], [1.057556, 14.197815, 23.615373], [2.282448, 6.206156, 21.352454], [2.464661, 8.585959, 21.675604], [2.964824, 9.008561, 24.000327], [3.175152, 11.390197, 23.670362], [5.83537, 8.971719, 21.435142], [6.084602, 11.374492, 21.660496], [6.570914, 11.786689, 23.995298], [-4.735944, 14.181769, 23.755908], [4.37892, 3.422152, 21.36338], [4.616351, 5.793704, 21.742816], [5.142342, 6.192212, 24.058099], [5.32887, 8.580884, 23.776926], [7.982858, 6.180969, 21.355137], [8.205766, 8.575338, 21.635676], [-2.786314, 8.966834, 23.963603], [-2.584426, 11.364098, 23.769159], [-2.099226, 11.800968, 21.440213], [-1.836181, 14.196381, 21.670348], [3.654579, 0.561433, 23.963127], [3.856174, 2.943261, 23.670998], [6.512265, 0.571124, 21.299696], [6.726286, 2.961484, 21.630286], [7.259154, 3.368141, 23.949709], [7.481822, 5.752659, 23.695493], [10.166636, 3.369264, 21.324064], [-1.164591, 5.756932, 21.606938], [-0.647218, 6.174671, 23.927534], [-0.436971, 8.560611, 23.654333], [3.733214, 11.78073, 21.351727], [3.93768, 14.185768, 21.579713], [9.349795, 0.542697, 23.916679], [9.595792, 2.924051, 23.626511], [0.737688, 0.544129, 21.453754], [0.989701, 2.933279, 21.684239], [1.511583, 3.383898, 23.985152], [1.705736, 5.761416, 23.649352]]}}, "notes_on_the_results": {"warnings": ["One barrier is too near zero for this method to settle the type of alignment."]}, "run_times": ["relaxation in r²SCAN+rVV10, in our DFT code (110 atoms): 152 s on 16 vCPUs (AMD EPYC).", "single point in r²SCAN+rVV10, in our DFT code, 3 runs (40 to 110 atoms): 18 to 103 s each on 16 vCPUs (AMD EPYC, Intel Xeon)."]}